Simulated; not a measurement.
{"formula": "CsAgCu2I4", "space_group": "I222", "property": "orbital make-up of the electronic states", "method": {"name": "r²SCAN+rVV10, with Löwdin's projections of the states", "program": "our DFT code", "known_error": "In our tests on 61 crystals, our DFT code and VASP agreed within 0.05 eV on a centre and 1 point on a share nine times in ten, but another choice of orbitals often changes a share by 10 to 60% of itself, and typically moves a centre by 0.1 eV, or by 0.3 for an early metal's d and 0.7 for a metal's p."}, "notes": ["Our DFT code projects the states on free atoms' orbitals, made orthogonal by Löwdin's method, and our own script averages over energy, so counts and shares are approximate.", "A shell's centre is the mean energy of the middle 80% of its filled states, over all its element's atoms, and its marks are the means around their 10% and 90% points. Its count includes its share of the bonds, so a formally empty shell has one too.", "Energies are from the valence-band top, and states are counted down to −12 eV, or −17 for Cs 5p and I 5p. A shell may have gaps between its marks, so its centre is a mean and needn't be a level. Weight in a distant band can pull a mark far out, and the centre too.", "The shares of the highest filled and the lowest empty state are means over any states that are degenerate with them. Those within 0.3 eV can differ, since a flatter band nearby can outweigh that state.", "The empty d shell of Cs isn't projected on, so the other atoms' shares take in part of that weight.", "These states are calculated without spin–orbit coupling, which would split Cs 5p and I 5p.", "The remaining notes are on the crystal's structure and ground state.", "r²SCAN binds monovalent Cu in halides too weakly against divalent Cu and the metal, by 0.3 to 0.5 eV for each Cu atom in our tests against measurement. So it makes the real CuCl, CuBr and CuI unstable, and halides with less Cu too stable.", "r²SCAN+rVV10 puts Cu's and Ag's filled d levels too high, so such a compound's gap is typically 1 to 2 eV too narrow, and can close."], "caution": "Some of these results are doubtful; see the notes after them.", "structure": {"cell": {"a": 7.305, "b": 8.994, "c": 9.102}, "sites": [["Cs", "2a", 0, 0, 0], ["Ag", "2c", 0, 0, 0.5], ["Cu", "4j", 0, 0.5, 0.1379], ["I", "8k", 0.2469, 0.1736, 0.3281]], "relaxed_in": "r²SCAN+rVV10", "starting_structure": "a calculated one from the Alexandria database"}, "values": {"filled_shells": {"Cs 5p": {"electrons_per_atom": 6.0, "centre_eV": -8.06, "lower_mark_eV": -8.1, "upper_mark_eV": -8.0}, "Ag 4d": {"electrons_per_atom": 9.9, "centre_eV": -3.11, "lower_mark_eV": -3.9, "upper_mark_eV": -1.5}, "Cu 3d": {"electrons_per_atom": 9.8, "centre_eV": -1.29, "lower_mark_eV": -2.6, "upper_mark_eV": -0.6}, "I 5p": {"electrons_per_atom": 5.5, "centre_eV": -2.52, "lower_mark_eV": -4.1, "upper_mark_eV": -0.8}}, "shares_within_0.3_eV_of_the_valence_band_top_percent": {"Cu 3d": 58, "I 5p": 32, "Ag 4d": 3, "the rest": 8}, "shares_within_0.3_eV_of_the_conduction_band_bottom_percent": {"I 5p": 22, "Cu 3d": 7, "the rest": 71}, "shares_of_the_highest_filled_state_percent": {"Cu 3d": 59, "I 5p": 32, "Ag 4d": 1, "the rest": 8}, "shares_of_the_lowest_empty_state_percent": {"I 5p": 14, "Cu 3d": 8, "the rest": 77}}, "ground_state": {"method": "r²SCAN+rVV10", "program": "our DFT code", "energy_above_hull_meV_per_atom": 75, "magnetic_order": "none"}, "notes_on_the_results": {"notes": ["The highest energy at which Cs 5p holds most of the states is −7.93 eV, and the next band begins 3.10 eV above that.", "The rest of the states lies in shells that aren't named, such as most elements' outer s, or in no orbital, as between the atoms. At the conduction-band bottom it is so large that the named shells are a poor description. Most metals' empty p shells aren't projected on, so their neighbours' counts and shares take in part of that weight."]}, "run_times": {"this_property": ["Our DFT code, r²SCAN+rVV10 single point with density of states (8 atoms, 5×5×5 k-mesh, 10×10×10 k-mesh for the density of states): 83 s on 16 vCPUs (Intel Xeon)."]}}